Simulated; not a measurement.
{"formula": "HfTiS4", "space_group": "P2/m", "property": "phonon spectrum", "method": {"name": "harmonic phonons by finite displacements in r²SCAN+rVV10", "program": "The DFT code for the forces and phonopy 4.13 for the interpolation, with our own scripts for the force constants and sums", "known_error": "In our tests of r²SCAN on insulators without moments, the highest optical frequency at Γ, without any longitudinal shift, was typically 1.3% from the measured one (91 crystals) and the entropy at 298 K 1.2% (62), with nine in ten within about 6 and 4%, but one soft polar mode was 30% too low."}, "notes": ["The force constants are from frozen waves at 8 distinct wavevectors, on a superlattice that is at least 7 Å across.", "The LO–TO splitting is from Born charges and ε∞ found by perturbation theory with r²SCAN.", "The optical frequencies at Γ are without the shift of the longitudinal modes.", "The sums over the modes are given whether or not the crystal survives to each temperature, and leave out anharmonicity and thermal expansion.", "An instability between the calculated wavevectors could be missed, as could a weak one to a uniform strain.", "The Debye temperature is that of a Debye spectrum with the same mean frequency, and can lie far from the usual one, which rests on the sound waves.", "The dispersion's lines are in the reciprocal axes of the conventional cell, and run from Γ up to the wave that doubles the primitive cell. A point with * is interpolated, which is least sure for the lowest branches, and can make a real mode imaginary. At ζ = 0 the longitudinal modes have their shift for that direction. On a superlattice under 10 Å across, a low mode with * can be off by half or more, as one was in our test of HfVGe.", "Wavevectors q are in the reciprocal axes of the conventional cell.", "The values leave out spin–orbit coupling."], "caution": "Some of these results are doubtful; see the notes after them.", "structure": {"cell": {"a": 6.107, "b": 3.527, "c": 5.803, "beta": 90.07}, "sites": [["Hf", "1a", 0, 0, 0], ["Ti", "1e", 0.5, 0.5, 0], ["S", "2m", 0.344, 0, 0.2415], ["S", "2n", 0.1769, 0.5, 0.7517]], "relaxed_in": "r²SCAN+rVV10", "starting_structure": "a calculated one from the Alexandria database"}, "values": {"has_imaginary_modes": false, "highest_frequency_cm-1": 371, "optical_frequencies_at_gamma_cm-1": [42, 76, 123, 130, 205, 216, 230, 249, 269, 282, 291, 325, 335, 345, 350], "highest_longitudinal_frequency_at_gamma_cm-1": 364, "frequencies_at_zone_boundary_cm-1": {"q = (0, 0, 1/2)": [27, 28, 50, 52, 78, 127, 135, 201, 215, 231, 247, 268, 282, 290, 321, 329, 348, 369], "q = (1/2, 1/2, 1/2)": [42, 58, 76, 96, 163, 188, 201, 210, 229, 251, 267, 286, 288, 297, 325, 325, 335, 351], "q = (1/2, 0, 0)": [43, 62, 65, 76, 116, 136, 167, 207, 232, 253, 267, 274, 287, 315, 328, 334, 336, 371], "q = (1/2, 1/2, 0)": [45, 60, 77, 96, 168, 192, 208, 213, 226, 248, 270, 284, 286, 296, 322, 331, 347, 348], "q = (1/2, 0, 1/2)": [48, 66, 67, 84, 111, 141, 164, 210, 230, 252, 267, 277, 293, 312, 323, 328, 338, 356], "q = (0, 1/2, 0)": [58, 65, 102, 150, 168, 215, 236, 236, 237, 257, 266, 273, 307, 313, 314, 315, 334, 349], "q = (0, 1/2, 1/2)": [58, 63, 105, 148, 171, 210, 230, 234, 236, 260, 266, 272, 310, 312, 314, 320, 330, 343]}, "dispersion_cm-1": {"(ζ, 0, 0)": {"ζ = 0": [0, 0, 0, 42, 78, 123, 184, 216, 230, 249, 269, 275, 291, 319, 325, 342, 350, 359], "ζ = 1/8*": [15, 23, 39, 48, 79, 124, 183, 215, 230, 251, 269, 272, 293, 320, 323, 340, 348, 362], "ζ = 1/4*": [28, 42, 58, 74, 81, 128, 179, 212, 231, 253, 268, 268, 293, 319, 324, 336, 344, 366], "ζ = 3/8*": [38, 55, 65, 78, 104, 133, 172, 209, 232, 254, 268, 270, 291, 316, 328, 332, 340, 370], "ζ = 1/2": [43, 62, 65, 76, 116, 136, 167, 207, 232, 253, 267, 274, 287, 315, 328, 334, 336, 371]}, "(0, ζ, 0)": {"ζ = 0": [0, 0, 0, 76, 98, 130, 203, 205, 230, 249, 269, 282, 291, 325, 335, 335, 345, 350], "ζ = 1/8*": [34, 40, 77, 77, 125, 142, 205, 216, 235, 249, 271, 278, 293, 319, 331, 336, 339, 346], "ζ = 1/4*": [52, 62, 90, 119, 166, 180, 208, 232, 241, 259, 266, 275, 301, 310, 318, 324, 332, 349], "ζ = 3/8*": [56, 66, 102, 142, 172, 211, 223, 234, 240, 258, 270, 272, 306, 309, 315, 317, 329, 351], "ζ = 1/2": [58, 65, 102, 150, 168, 215, 236, 236, 237, 257, 266, 273, 307, 313, 314, 315, 334, 349]}, "(0, 0, ζ)": {"ζ = 0": [0, 0, 0, 42, 76, 123, 130, 206, 216, 230, 249, 269, 282, 291, 325, 336, 350, 364], "ζ = 1/8*": [11, 11, 20, 44, 76, 123, 131, 205, 216, 230, 249, 269, 282, 291, 324, 335, 349, 365], "ζ = 1/4*": [19, 20, 37, 48, 76, 125, 133, 203, 215, 230, 248, 269, 282, 291, 323, 332, 349, 367], "ζ = 3/8*": [25, 26, 47, 51, 78, 126, 135, 202, 215, 231, 248, 268, 282, 291, 321, 330, 349, 368], "ζ = 1/2": [27, 28, 50, 52, 78, 127, 135, 201, 215, 231, 247, 268, 282, 290, 321, 329, 348, 369]}}, "density_of_states": {"bin_width_cm-1": 20, "percent_of_modes": [0, 1, 6, 7, 5, 3, 2, 2, 5, 4, 7, 7, 6, 10, 7, 10, 11, 6, 0]}, "mean_frequency_cm-1": 222, "mean_frequency_by_element_cm-1": {"Hf": 109, "Ti": 189, "S": 258}, "debye_temperature_of_the_mean_frequency_K": 426, "widest_gap_cm-1": 0, "zero_point_energy_meV_per_atom": 41.3, "vibrational_free_energy_meV_per_atom": {"50 K": 41, "100 K": 38, "200 K": 23, "298 K": -2, "600 K": -118, "1000 K": -331}, "vibrational_entropy_J_per_K_mol_atoms": {"50 K": 2.9, "100 K": 8.5, "200 K": 19.7, "298 K": 28.2, "600 K": 44.6, "1000 K": 57.2}, "isochoric_heat_capacity_J_per_K_mol_atoms": {"50 K": 5.0, "100 K": 12.0, "200 K": 19.8, "298 K": 22.4, "600 K": 24.3, "1000 K": 24.7}, "isochoric_specific_heat_at_298_K_J_per_g_K": 0.378, "mean_on_site_force_constant_N_per_m": {"Hf": 191, "Ti": 132, "S": 135}, "rms_displacement_along_one_axis_at_298_K_Å": {"Hf": 0.094, "Ti": 0.119, "S": 0.086}, "rms_displacement_along_one_axis_at_0_K_Å": {"Hf": 0.035, "Ti": 0.053, "S": 0.049}, "rms_displacement_by_axis_at_298_K_Å": {"Hf": {"a": 0.088, "b": 0.073, "c": 0.116}, "Ti": {"a": 0.096, "b": 0.116, "c": 0.141}, "S": {"a": 0.087, "b": 0.081, "c": 0.091}}}, "ground_state": {"method": "r²SCAN+rVV10", "program": "dft", "energy_above_hull_meV_per_atom": 18, "magnetic_order": "none"}, "notes_on_the_results": {"notes": ["The zone's boundary is listed only where a wave doubles the cell. The softest mode there has 45% of its kinetic energy on Hf, 29% on Ti and 25% on S, and moves the atoms mostly along b. Ti moves furthest.", "The spectrum has no gap wider than 6 cm⁻¹.", "The displacements are rough, since they rest on long waves that slide layers, chains or molecules past one another.", "The remaining notes are on the crystal's structure and ground state.", "At its size, the gap in r²SCAN+rVV10 is typically 20 to 40% too narrow, by our tests, and can be under half the real one."]}, "run_times": {"this_property": ["r²SCAN+rVV10 single point (6 atoms, 432 k-points): 38 s on 4 vCPUs (Intel Xeon).", "r²SCAN+rVV10 single point, 58 runs: from 7 s (6 atoms, 432 k-points) to 53 s (12 atoms, 216 k-points) on 16 vCPUs, summing to 27 min.", "r²SCAN DFPT permittivity and Born charges with their ground state (6 atoms, 288 k-points, 1,440-point k-mesh for the density and further k-points of its own for the field's response): 90 s on 16 vCPUs (Intel Xeon).", "phonopy, phonon spectrum and thermal properties from given force constants (6 atoms): 2 s on 4 vCPUs (AMD EPYC).", "phonopy, phonon density of states from given force constants (6 atoms): 2 s on 4 vCPUs (AMD EPYC).", "phonopy, phonon dispersion from given force constants (6 atoms): 1 s on 4 vCPUs (AMD EPYC).", "Together these used 7.7 vCPU-hours."]}}